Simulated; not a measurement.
{"formula": "SiO2", "space_group": "C2/c", "property": "point defect", "of": {"defect": "B on Si's site", "site": ["Si", "8f", 0.216, 0.4081, 0.4588]}, "method": {"name": "r²SCAN supercell at one k-point, searched from several starting structures in PBEsol, corrected for its size, and set against HSE06's band edges", "program": "VASP 6.6.1, with our DFT code for the band edges and the permittivity, and pydefect 0.10.1 for the correction", "known_error": "Twenty-four acceptors' levels were 0.26 eV from measured ones on average, and mostly too deep, and localised holes were up to 0.8 eV too deep; formation energies were 0.5 eV off for Schottky and Frenkel pairs, nearly all in halides, and a like calculation of neutral oxygen vacancies was 0.8 eV off."}, "notes": ["The remaining notes are on the crystal's structure and ground state.", "The measured crystal that matches it was made under high pressure, and may be only metastable at normal pressure.", "A real form can lie above another if it is made at high pressure or temperature. DFT can also misrank two forms, as r²SCAN puts rutile above anatase, and hcp Co above bcc.", "The gap in r²SCAN is typically 20 to 30% too narrow, by our tests."], "caution": "Some of these results are doubtful; see the notes after them.", "structure": {"cell": {"a": 7.148, "b": 12.396, "c": 7.134, "beta": 119.56}, "sites": [["Si", "8f", 0.1822, 0.1415, 0.0725], ["Si", "8f", 0.216, 0.4081, 0.4588], ["O", "4c", 0.25, 0.25, 0], ["O", "4e", 0, 0.3659, 0.25], ["O", "8f", 0.0759, 0.1261, 0.5606], ["O", "8f", 0.209, 0.4617, 0.977], ["O", "8f", 0.2343, 0.3536, 0.6721]], "relaxed_in": "r²SCAN", "starting_structure": "a measured one from the Crystallography Open Database"}, "values": {"host_band_gap_eV": 7.71, "stable_charges": [0, -1], "further_charges_may_be_stable": true, "transition_levels": [{"charges": "0/-1", "above_valence_band_eV": 2.66, "below_conduction_band_eV": 5.04, "kind": "hole localised at the defect"}], "formation_energy_with_fermi_level_at_valence_band_top_eV": {"0": 1.82, "-1": 4.48}, "formation_energy_with_fermi_level_in_mid_gap_eV": 0.63, "growth_for_these_energies": {"favours_the_defect": "most", "chemical_potentials_from_elements_at_0_K_eV": {"B": -4.71, "Si": -6.82}, "in_equilibrium_with": ["O₂ gas at 1000 K and 1 bar", "solid B₂O₃ from the Materials Project"]}, "unpaired_electrons": {"0": 1, "-1": 0}, "capture_of_a_carrier": {"charge_before": 0, "captures": "electron", "zero_phonon_line_eV": 5.04, "relaxation_energy_eV": 1.47, "mean_phonon_energy_meV": 104, "huang_rhys_factor": 14.2, "classical_barrier_to_nonradiative_capture_eV": 2.17, "emission_peak_if_radiative_eV": 3.57, "emission_width_at_300_K_eV": 0.94}}, "ground_state": {"method": "r²SCAN", "program": "our DFT code", "energy_above_hull_meV_per_atom": 14, "magnetic_order": "none"}, "notes_on_the_results": {"notes": ["Charges from +1 to −1 were calculated, in a supercell of 96 atoms whose images lie 11.3 Å apart. There, at one mean-value k-point, away from Γ, VASP relaxed ten defect structures with PBEsol, and then, with r²SCAN, the best at each charge that the defect held. A relaxation stops, often at its first step in the second functional, once it is predicted to gain under 4 meV more in the first or 8 meV in the second, and that gain is counted. One that runs out of steps may have up to 50 meV left. The size correction (after Kumagai and Oba) uses a static permittivity of 5.0 to 5.2 by axis. Of two sites it is on the one that is lowest at a charge of −1, by 0.10 eV in PBEsol. Its other charges were started only there, and on another site its levels may differ.", "Aligned by the mean electrostatic potential, HSE06's valence-band top lies 0.88 eV below r²SCAN's, and its conduction-band bottom 0.29 eV above r²SCAN's, whose gap is 6.53 eV with the supercell's settings. Unless it is said below, a deep level stays put while those edges move, so its depth changes by that edge's shift.", "At the level (0/−1) the hole is localised on a single O (one with 1 B and 1 Si neighbours). Its energy is taken from the orbital that it empties, in the distorted cell with that orbital filled, since r²SCAN would spread it out, and moves with the valence-band top from r²SCAN to HSE06. It isn't known whether the defect can turn positive, since no starting structure put a second hole into the first one's distortion.", "At a charge of −1, it has 4 O at 1.47 Å, where Si had 4 O at 1.62 Å. At a charge of 0 the defect has the localised hole. 73% of its orbital is on one O, with 17% on another O nearby. The first O's bond to B, of 1.46 Å, lengthens by 0.15 Å, and its bond to Si, of 1.58 Å, lengthens by 0.11 Å.", "At a charge of 0 the defect can capture an electron from the conduction-band bottom, which frees 5.04 eV. The atoms then move, by 1.7 amu^½ Å in mass-weighted distance, and give 1.47 eV to phonons, so the emission peaks at 3.57 eV. Of that relaxation, 0.38 eV is the correction for the cell's size, mostly for the ions' polarisation beyond it. The motion and its forces are only those within the cell. By the forces that set off that motion, the phonons' mean energy is 104 meV, and so the Huang–Rhys factor is 14. That makes the band 0.92 eV wide at half its height in the cold, and 0.94 eV at 300 K. The two states' parabolas cross 2.2 eV up, which is the classical barrier to capture without light. Any error in HSE06's gap passes into these energies. Stiff modes rule the phonons' mean energy, so the Huang–Rhys factor is a lower bound. In our tests in GaN, this method's emission peaks were 0.15 to 0.9 eV too low.", "These further numbers aren't settled. A state at a charge of +1 isn't counted, since this method can't put a further, loosely held hole on the same footing as the trapped first one. If it is counted, then by r²SCAN's own states, at +1, 0 and −1, without the trapped one, (+1/0) lies 0.73 eV above the valence-band top.", "By this method a hole also traps itself in the perfect crystal, by 0.60 eV, so no more than the rest of its depth binds it to the defect.", "O₂ is taken as no richer than at 1000 K and 1 bar, and all else is at 0 K. With the Fermi level less than 3.22 eV below the conduction-band bottom its energy is below zero, so it would form until it had pushed the Fermi level back.", "Only the nearest neighbours are listed, so longer bonds may be left out. HSE06 often makes so wide a gap too narrow, by a few tenths of an eV or, in the widest, by over 2 eV, so levels may lie further from one edge or both than is given, and one just inside the true gap may be missed. The edges' error also passes into the formation energies of charged states, and of those with a shallow or localised carrier.", "The remaining notes are on the crystal's structure and ground state.", "The crystal lies 14 meV per atom above another structure of this formula, a measured one (COD 9005017) in space group P3_221."]}, "run_times": {"this_property": ["Our DFT code, r²SCAN single point (24 atoms, 40 k-points): 9 s on 4 vCPUs (Intel Xeon Platinum 8488C).", "Our DFT code, HSE06 single point with band energies (24 atoms, 3×3×3 k-mesh, bands at 1 k-point): 50 s on 16 vCPUs (Intel Xeon).", "Our DFT code, r²SCAN single point with band energies (24 atoms, 4×4×4 k-mesh, bands at 4 k-points): 15 s on 4 vCPUs (Intel Xeon 6975P-C).", "Our DFT code, r²SCAN DFPT Γ-point phonons, permittivity and Born charges with their ground state (24 atoms, 40 k-points, further k-points of its own for the field's response): 2.4 min on 4 vCPUs (Intel Xeon 6975P-C).", "pydefect, finite-size charge corrections, 19 runs: 2 to 4 s each on 4 vCPUs, summing to 49 s.", "Its runs, timed or not, include those on the perfect crystal, and any on an element, but not those behind its hull of competing phases."]}}